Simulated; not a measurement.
{"formula": "HfMoGa2", "space_group": "Pnma", "property": "Bader charges", "method": {"name": "r²SCAN, with Bader's analysis of the density", "program": "our DFT code", "known_error": "In our tests on over 100 crystals, our DFT code's and VASP's mean charges of an element differed by 0.01 e in the median, and by about 0.3 e at most, in perchlorates, where our DFT code's match a calculation with all the electrons."}, "notes": ["Sites are numbered by element in the order of the structure's list, and are given only where an element's atoms differ by 0.05 e or more.", "A Bader charge is not an oxidation state: in a salt it's usually smaller, and in an alloy it also counts how the atoms share the space.", "Our own script averages the atoms' charges, and gives any maximum of the density on a bond between two like atoms of a non-metal or metalloid to those atoms.", "Electrons between the atoms, as in an electride, count as an atom's unless the density has a maximum there.", "The values leave out spin–orbit coupling."], "values": {"mean_charges_e": {"Hf": 1.44, "Mo": -0.16, "Ga": -0.64}, "charges_of_unlike_sites_e": {"Ga1": -0.8, "Ga2": -0.47}, "mean_basin_volumes_Å3": {"Hf": 14.6, "Mo": 18.4, "Ga": 16.8}}, "structure": {"cell": {"a": 7.118, "b": 3.615, "c": 10.363}, "sites": [["Hf", "4c", 0.2363, 0.25, 0.1983], ["Mo", "4c", 0.4482, 0.25, 0.9078], ["Ga", "4c", 0.0619, 0.25, 0.8403], ["Ga", "4c", 0.2954, 0.25, 0.4842]], "relaxed_in": "r²SCAN", "starting_structure": "a calculated one from the Alexandria database"}, "ground_state": {"method": "r²SCAN", "program": "our DFT code", "energy_above_hull_meV_per_atom": 68, "magnetic_order": "none"}, "run_times": {"this_property": ["Our DFT code, r²SCAN single point with Bader charges (16 atoms, 336 k-points): 28 s on 16 vCPUs (Intel Xeon)."]}}